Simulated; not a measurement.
{"property": "adsorption energy", "adsorbate": "HNMe2", "adsorbate_name": "dimethylamine", "adsorbate_formula": "C2H7N", "surface": "bare anatase TiO₂(101)", "series": ["Adsorption of ammonia and the methylamines on bare anatase TiO₂(101), changing the number of methyl groups", "Adsorption of HNMe2 on bare oxides, changing the oxide", "Adsorption of HNMe2 on bare TiO₂ and SrTiO₃, changing the form and face"], "definition": "The energy of the slab with one adsorbate, less those of the relaxed clean slab and the free adsorbate, so that a negative one means binding. It has no zero-point, thermal or spin–orbit term.", "method": "Plane-wave PAW DFT, with a dipole correction and Gaussian smearing of 0.01 eV, extrapolated to none. r²SCAN+rVV10 relaxed the slabs at a cutoff of 570 eV with the Γ point. rev-vdW-DF2, RPBE-D3, HSE06-D3 and ωB97M-V are self-consistent single points on those structures, at 510 eV (570 for ωB97M-V). D3 is the dftd3 library's, with zero damping for RPBE and Becke–Johnson damping for HSE06. The free adsorbate is in a box, at Γ, relaxed from a conformer that the learned potential OrbMol chose. The DFT code's cutoffs are the middle of a smooth edge, and its single points have its search for lower electronic states. The slab's runs have no spin, and that with the adsorbate was tested for a magnetic state.", "slab": "The slab was cut from the bulk crystal, with 4 corrugated layers, of which the lowest is held. Its back is bare and relaxed. Its cell has 96 O and 48 Ti, and one adsorbate on one side, which is 0.86 per nm².", "search": "The learned potential PET-MAD with D3 proposed poses from 80 starts and 48 further moves. DFT took a few steps in 9 trials, and went on to relax 3. The search was for the whole molecule, and didn't look for its reactions, whose products may lie much lower. Starts were put in contact, so a barrier may lie between the gas and a structure here.", "known_errors": "Against 25 measured energies of small molecules on bare MgO, TiO₂ and ZnO, r²SCAN+rVV10 passed our check. It missed them by 0.12 eV on average (20% of their mean), always binding too strongly, and changes between like cases by 0.08 eV (23%). The other methods' errors in the energies were 9% in rev-vdW-DF2, 17% in RPBE-D3, 24% in HSE06-D3 and 19% in ωB97M-V. In 76 adsorptions of molecules on silicon and, less often, its oxide and nitride, mostly weak ones, the mean differences from our values corrected to CCSD(T) were 8% (0.05 eV) for r²SCAN+rVV10, 10% for rev-vdW-DF2, 12% for ωB97M-V, 15% for RPBE-D3 and 17% for HSE06-D3. In 70 random cases, two searches that were at least as thorough as this one differed by over 0.05 eV in five (by up to 1.2 eV, or about 50%), and in a sixth only one of them found a minimum with the molecule whole. So a lower structure is missed in a few per cent or more. In 25 cases, 1.3 to 2 times the area moved the energy by 0.02 eV on average (1%), and 0.19 at most. In 27 cases on nine crystalline faces, a slab half as thick again moved it by 0.01 eV on average (1%) and 0.08 at most, but on rutile TiO₂(110) the thickness moved it by up to 0.3 eV (12%).", "adsorption_energy_eV": {"r²SCAN+rVV10": -1.51, "rev-vdW-DF2": -1.35, "RPBE-D3": -1.36, "HSE06-D3": -1.51, "ωB97M-V": -1.54}, "agreement": "The 5 functionals agree on the sign. They span 0.19 eV, or 13% of r²SCAN+rVV10's value.", "log10_of_the_desorption_rate_per_s": {"about": "Only an estimate, which takes the binding energy for the barrier. Its prefactor of 1e16 per second is assumed, and could be off by two or three powers of ten. Each 0.1 eV of error in the energy is about another, and r²SCAN+rVV10 mostly binds too strongly, so the true rate is probably higher, and may lie outside the range. A reaction may come first.", "150 °C": {"r²SCAN+rVV10": -2, "range_over_the_functionals": [-2, 0]}, "300 °C": {"r²SCAN+rVV10": 3, "range_over_the_functionals": [2, 4]}}, "in_r²SCAN+rVV10": {"geometry": {"about": "A bond here is a distance within 0.4 Å of the sum of two covalent radii, or 0.3 Å with H.", "binding": "Its N is bonded to 1 Ti of the surface.", "bonds_to_the_surface": {"adsorbate N (which had bonds to 2 C and 1 H) to surface Ti (which had bonds to 5 O)": {"ang": [2.29], "bond_index_ICOBI": [0.33]}}, "height_of_its_lowest_N_over_the_outermost_O_ang": 1.39, "its_most_changed_bonds_free_and_adsorbed_ang": {"C–N": [[1.452, 1.475], [1.452, 1.475]]}, "angles_free_and_adsorbed_deg": {"at its bonded N": [[109.4, 109.4, 112.1], [108.2, 108.2, 110.4]]}, "largest_move_in_the_slab_but_for_H_ang": {"Ti": 0.16}, "shortest_distance_to_its_periodic_images_ang": 7.18}, "parts_of_the_energy_eV": {"straining_the_slab": 0.25, "straining_the_adsorbate": 0.04, "joining_the_two_in_those_shapes": -1.8}, "rVV10's_term_within_the_whole_eV": -0.29, "bader_charges_e": {"net_on_the_adsorbate's_atoms": 0.12, "at_its_closest_bonds_before_and_after": {"adsorbate N (which had bonds to 2 C and 1 H)": [-1.03, -1.1], "surface Ti (which had bonds to 5 O)": [2.29, 2.33]}}, "dipole_of_the_free_adsorbate_debye": 0.97, "shift_of_the_vacuum_level_on_adsorption_eV": -0.81, "other_relaxed_structures": [{"binding": "Its N is bonded to 1 Ti of the surface.", "closest_bonds": ["adsorbate N (which had bonds to 2 C and 1 H) to surface Ti (which had bonds to 5 O), 2.28 Å"], "energy_from_the_same_zero_eV": -1.43}], "structure": {"about": "In Å, from the slab's nearest atom, with z along the outward normal.", "cell_ang": [[11.325, 0.0, 0.0], [0.0, 10.247, 0.0], [0.0, 0.0, 34.0]], "adsorbate": ["C -1.21 -0.53 2.87", "N 0.00 -0.90 2.11", "C 1.22 -0.56 2.86", "H -2.08 -0.99 2.42", "H -1.12 -0.86 3.91", "H -1.33 0.56 2.85", "H -0.02 -1.91 1.96", "H 2.07 -1.06 2.41", "H 1.13 -0.89 3.91", "H 1.37 0.52 2.84"], "nearest_atoms_of_the_slab": ["Ti 0.00 0.00 0.00", "O -1.91 -0.47 0.01", "O 1.91 -0.46 0.01", "O 0.00 -1.91 -0.73", "O 0.00 1.66 0.78", "O -1.86 -3.46 0.70", "O 1.86 -3.46 0.70", "Ti -3.79 0.03 -0.18", "Ti 3.79 0.03 -0.18", "Ti -1.89 -2.30 -0.75", "Ti 1.89 -2.30 -0.75", "O 3.76 1.62 0.71", "O -3.76 1.62 0.71", "O 3.78 -1.93 -0.72", "O -3.78 -1.93 -0.72"]}}, "orbital_levels_from_the_vacuum_eV": {"about": "A thin slab's edges differ from a thick crystal's, and may be those of either face. An empty level within 1.2 eV of the vacuum is left out.", "r²SCAN+rVV10": {"clean_slab_over_the_whole_zone": {"highest_filled": -7.73, "lowest_empty": -4.96}, "free_adsorbate": {"highest_filled": -5.28}, "clean_slab_on_the_mesh": {"highest_filled": -7.85, "lowest_empty": -4.96}, "with_the_adsorbate_on_the_mesh": {"highest_filled": -7.04, "lowest_empty": -4.16, "shares_of_those_on_the_adsorbate": [0.03, 0.0]}}, "HSE06": {"clean_slab_over_the_whole_zone": {"highest_filled": -8.46, "lowest_empty": -4.55}, "free_adsorbate": {"highest_filled": -6.07}, "clean_slab_on_the_mesh": {"highest_filled": -8.58, "lowest_empty": -4.55}, "with_the_adsorbate_on_the_mesh": {"highest_filled": -7.76, "lowest_empty": -3.74, "shares_of_those_on_the_adsorbate": [0.03, 0.0]}}}, "runs_below": "They are those on the slab with its adsorbate, and any that ran out of memory. The references' had like inputs, and are left out with their warnings. The first steps were stopped after six on purpose, which the DFT code can call a failure.", "run_times": ["search for poses with the learned potential PET-MAD-S 1.6.0 and D3 (154 atoms): 1,052 s on 16 vCPUs (Intel Xeon).", "r²SCAN+rVV10 first steps from several poses in the DFT code, 3 runs (154 atoms): 177 to 600 s each on 8 vCPUs (AMD EPYC).", "r²SCAN+rVV10 relaxation, 3 runs (154 atoms): 92 to 423 s each on 8 vCPUs (AMD EPYC).", "r²SCAN+rVV10 single point, 2 runs (154 atoms): 353 to 427 s each on 8 vCPUs (AMD EPYC).", "rev-vdW-DF2 and RPBE single points (154 atoms): 66 s on 8 vCPUs (AMD EPYC).", "HSE06 single point (154 atoms): 17 s on one H200.", "ωB97M-V single point (154 atoms): 31 s on one H200."]}